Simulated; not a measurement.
{"formula": "Sr2Cu4Sb3As", "space_group": "P-4m2", "property": "Bader charges", "method": {"name": "r²SCAN, with Bader's analysis of the density", "program": "our DFT code", "known_error": "In our tests on over 100 crystals, our DFT code's and VASP's mean charges of an element differed by 0.01 e in the median, and by about 0.3 e at most, in perchlorates, where our DFT code's match a calculation with all the electrons."}, "notes": ["Sites are numbered by element in the order of the structure's list, and are given only where an element's atoms differ by 0.05 e or more.", "A Bader charge is not an oxidation state: in a salt it's usually smaller, and in an alloy it also counts how the atoms share the space.", "Our own script averages the atoms' charges, and gives any maximum of the density on a bond between two like atoms of a non-metal or metalloid to those atoms.", "Electrons between the atoms, as in an electride, count as an atom's unless the density has a maximum there.", "The values leave out spin–orbit coupling."], "values": {"mean_charges_e": {"Sr": 1.42, "Cu": -0.09, "Sb": -0.61, "As": -0.64}, "charges_of_unlike_sites_e": {"Cu1": -0.06, "Cu2": -0.06, "Cu3": -0.12, "Sb1": -0.3, "Sb2": -0.77}, "mean_basin_volumes_Å3": {"Sr": 19.1, "Cu": 16.1, "Sb": 29.2, "As": 24.3}}, "structure": {"cell": {"a": 4.498, "c": 10.612}, "sites": [["Sr", "2g", 0, 0.5, 0.2478], ["Cu", "1a", 0, 0, 0], ["Cu", "1b", 0.5, 0.5, 0], ["Cu", "2g", 0, 0.5, 0.6239], ["Sb", "1c", 0.5, 0.5, 0.5], ["Sb", "2g", 0, 0.5, 0.8674], ["As", "1d", 0, 0, 0.5]], "relaxed_in": "r²SCAN", "starting_structure": "a calculated one from the Alexandria database"}, "ground_state": {"method": "r²SCAN", "program": "our DFT code", "energy_above_hull_meV_per_atom": 16, "magnetic_order": "none"}, "run_times": {"this_property": ["Our DFT code, r²SCAN single point with Bader charges (10 atoms, 384 k-points): 48 s on 4 vCPUs (AMD EPYC)."]}}